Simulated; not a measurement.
{"formula": "K2PmTbO4", "space_group": "P2/m", "property": "refractive index and optical absorption", "method": {"name": "r²SCAN by independent particles, moved to HSE06's gap, without excitons, local fields, phonons or spin–orbit coupling", "program": "our DFT code", "known_error": "We have no test with 4f electrons held in the core, and in our tests on 54 other crystals with direct gaps over 1.2 eV, it missed the refractive index measured below the gap by 3% on average."}, "notes": ["The 4f electrons of Pm and Tb are held in the core, so every transition from or to them is missing, and the real crystal can absorb light below these onsets.", "The remaining notes are on the crystal's structure and ground state.", "Pm and Tb are calculated as trivalent, with their 4f electrons held in the core, so those moments and levels are left out. Their PAW files are pslibrary's, regenerated with an added f projector that was set by agreement with VASP.", "Tb's filled 4f level can really lie above the anions' bands, and narrow the gap greatly.", "The gap in r²SCAN is usually too narrow, unless a real 4f level lies inside it."], "structure": {"cell": {"a": 6.122, "b": 3.533, "c": 6.544, "beta": 108.16}, "sites": [["K", "1a", 0, 0, 0], ["K", "1e", 0.5, 0.5, 0], ["Pm", "1f", 0, 0.5, 0.5], ["Tb", "1g", 0.5, 0, 0.5], ["O", "2m", 0.2368, 0, 0.6904], ["O", "2n", 0.2767, 0.5, 0.3114]], "relaxed_in": "r²SCAN", "starting_structure": "a calculated one from the Alexandria database"}, "values": {"refractive_index_at_long_wavelengths": 1.82, "electronic_permittivity": 3.32, "refractive_index_at_589_nm": 1.85, "refractive_index_at_589_nm_by_polarisation": {"perpendicular to the ab plane": 1.79, "along b": 1.88, "along a": 1.88}, "birefringence_at_long_wavelengths": 0.084, "birefringence_at_589_nm": 0.091, "abbe_number": 39, "onset_of_direct_absorption_at_1_per_μm_eV": 5.41, "onset_above_band_gap_eV": 0.13, "onset_of_direct_absorption_at_10_per_μm_eV": 5.64, "direct_absorption_at_589_nm_per_μm": 0, "efficiency_of_an_ideal_solar_cell_0.5_μm_thick_by_direct_absorption_percent": 0.0}, "ground_state": {"method": "r²SCAN", "program": "our DFT code", "energy_above_hull_meV_per_atom": 5, "magnetic_order_without_4f_moments": "none"}, "notes_on_the_results": {"notes": ["Every transition is moved up by 1.04 eV, which makes the least direct gap 5.30 eV, as in HSE06. That is also its band gap, to within 0.02 eV.", "The transition across r²SCAN's least direct gap, at Γ, is weak: its Kane energy 2|p|²/m is 0.07 eV, as a mean over polarisations. That is summed over the 2 transitions within about 0.03 eV of the lowest. The first transition at that point whose mean Kane energy is 1 eV or more lies 0.17 eV higher.", "The polarisations' onsets lie close together: their spread, from where one reaches 1 per μm to where all do, is 0.06 eV.", "Up to 12 eV, the mean ε₂, smoothed by 0.1 eV, has peaks of 2.7 at 6.8 eV, 3.1 at 8.4 eV, 4.3 at 10.7 eV and 4.1 at 11.4 eV.", "The onsets share the error of HSE06's gap. In our tests on crystals other than halides to which it gave 4 to 6 eV, HSE06 missed 14 measured band gaps by 0.4 eV on average, nearly always too narrow, and 28 edges of absorption by as much, either way."]}, "run_times": {"this_property": ["Our DFT code, HSE06 single point with band energies (8 atoms, 48 k-points, bands at 4 k-points): 53 s on 16 vCPUs (Intel Xeon).", "Our DFT code, r²SCAN single point with independent-particle optics (8 atoms, 120 k-points, 60-point k-mesh for the optics, 70 bands, k·p interpolation between the k-points): 34 s on 4 vCPUs (Intel Xeon).", "Our DFT code, r²SCAN single point with independent-particle optics (8 atoms, 120 k-points, 1 k-point for the optics, 26 empty bands): 15 s on 4 vCPUs (Intel Xeon).", "Together these used 17 vCPU-minutes."]}}